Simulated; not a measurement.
{"formula": "Sr3Ag2Fe2O5S2", "space_group": "I4/mmm", "property": "magnetocrystalline anisotropy and orbital moments", "method": {"name": "r²SCAN with spin–orbit coupling, in the projected form, by second variation", "program": "dft", "known_error": "On insulators with first-row d³ or high-spin d⁵ ions in our tests, it missed the measured anisotropy by up to 0.35 meV per magnetic atom. On eight of those in the DFT code, second variation missed by up to 0.13 meV, which was half of that crystal's measured value, and gave the wrong sign for one with a tiny anisotropy. r²SCAN has no unique form for spins that can tilt. On 60 random magnets with small cells, in the DFT code but with older PAW data and coarser k-meshes, the spin–orbit part in its multicollinear form, which we trust less, differed from the projected form's by a median of 21%, and had the other sign for 6. In the projected form, second variation came within 10% of self-consistent runs for 56 of the 58 of those that had both."}, "notes": ["The anisotropy is for 0 K, and includes the dipolar energy. We haven't tested the orbital moments against measurements.", "The remaining notes are on the crystal's structure and ground state.", "r²SCAN can choose the wrong magnetic order, or give one to a crystal that really has none."], "caution": "Some of these results are doubtful; see the notes after them.", "values": {"anisotropy_constant_MJ_per_m3": -0.25, "anisotropy_energy_meV_per_magnetic_atom": -0.17, "easy_plane_at_right_angles_to": "c", "direction_is_clear_of_the_known_error": false, "orbital_moments_μB": {"spins along c": {"Fe": 0.018}, "spins along [110]": {"Fe": 0.018}}}, "structure": {"cell": {"a": 3.954, "c": 27.646}, "sites": [["Ag", "4d", 0, 0.5, 0.25], ["Sr", "2a", 0, 0, 0], ["Sr", "4e", 0, 0, 0.1339], ["Fe", "4e", 0, 0, 0.4325], ["O", "2b", 0, 0, 0.5], ["O", "8g", 0, 0.5, 0.0766], ["S", "4e", 0, 0, 0.3157]], "relaxed_in": "r²SCAN", "starting_structure": "a calculated one from the Alexandria database"}, "ground_state": {"method": "r²SCAN", "program": "dft", "energy_above_hull_meV_per_atom": 27, "magnetic_order": "antiferromagnetic"}, "notes_on_the_results": {"notes": ["In the calculated order, spins are opposed in all of the Fe–Fe pairs at 3.73 Å and in all at 3.95 Å. The real crystal's pattern can be another.", "Spin–orbit coupling is added to the collinear state by second variation. In r²SCAN the spin moments within atomic spheres are Fe ±3.59 μB. Without spin–orbit coupling, and on a rough k-mesh, the gap is about 1.8 eV.", "The spins come out lying in the plane at right angles to c. Along c they cost 0.169 meV per magnetic atom more, so K = −0.251 MJ/m³. In our tests on insulators semilocal functionals have missed by as much as this K, so which direction is easiest is in some doubt. The order has less symmetry than the crystal, and this is for the domain whose spins are reversed by the shortest step along [1 −1 1] and kept by that along [111].", "In meV per magnetic atom, the energy along [110] less that along c is made of −0.178 from spin–orbit coupling in second variation and +0.009 from the dipolar fields between the atoms (without a sample's shape). Half the change in each element's spin–orbit energy is Ag +0.001, Sr −0.006, Fe −0.186, O +0.011, S −0.001. That splits what two elements cause together equally between them, and would add up to the first part if second order were exact.", "Orbital moments are means over a site's atoms, projected on orthogonalised (Löwdin) atomic orbitals, in second variation, and positive where parallel to the atom's spin.", "The dipolar part is summed over the spin density of the run without spin–orbit coupling. It leaves out each atom's field on itself, taking an atom to be all the points that lie nearest to it. With touching spheres as the atoms, it would be +0.020 meV per magnetic atom, in place of +0.009.", "In its projected form, r²SCAN sees the spin density only along the direction that is being tested, so a tilt of the spins away from that direction has no exchange field.", "The finest k-mesh has 160 points, with a smearing of 0.05 eV. The directions are compared by their free energies at that smearing. The PAW data and the cutoff, of 594 eV, are the defaults of the DFT code.", "The remaining notes are on the crystal's structure and ground state.", "Without a U, the gap in r²SCAN of a compound with moments on an open d shell can be several times too narrow."]}, "run_times": {"this_property": ["r²SCAN single point (28 atoms, 20 k-points, spin-polarised): 28 s on 8 vCPUs (Intel Xeon).", "NumPy and SciPy, dipolar sum over the spin density: 25 s on 8 vCPUs (Intel Xeon).", "r²SCAN single point with force-theorem magnetic anisotropy, continued from the converged state, 2 runs (28 atoms, 20 k-points, spin-polarised): 89 s and 3.5 min (160-point k-mesh for the non-self-consistent bands) on 8 vCPUs (Intel Xeon).", "Together these used 47 vCPU-minutes."]}}